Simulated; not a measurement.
{"material": "amorphous Si₉₅Al₅ oxynitride with 24% N", "family": "silicate glasses and oxynitrides", "design": {"base": "Si", "second": "Al", "second_percent": 5, "third": null, "third_percent": 0, "fourth": null, "fourth_percent": 0, "nitrogen": 24}, "nominal_atomic_percent": {"Al": 1.81, "N": 15.32, "O": 48.5, "Si": 34.38}, "method": "One cell of this glass, which learned potentials quenched from the melt and DFT then relaxed. One cell's values scatter about the glass's. Springs kept the hot anions from pairing. So fast a quench leaves more disorder than a real glass has, and the composition may really crystallise or unmix. VASP then calculated the cells in r²SCAN+rVV10 at one k-point, without spin. A cell counts as relaxed if no force is over 0.15 eV/Å. A learned potential proposes how the ions follow a strain or a field, and directions in which it slides are pinned. That can leave one cell's modulus a fifth too high. The moduli are Voigt's averages, an upper bound. Neighbours are counted within 1.32 times the cation's usual distance to its three nearest anions, and their means are over the cations. The mean bond length averages each kind of bond's median. The formation energy is from the elements' crystals and molecules, whose runs had their own cutoff and k-meshes, with no correction. The electrons' responses are plain r²SCAN's. The spectrum is of independent electrons on a finer mesh, with the empty bands raised by HSE06's shift. Tauc's line is fitted where α is 30,000 to 200,000 per cm, and no gap is given where it ends well below the cells' lowest transitions. The index is at 633 nm, from ε∞ in a finite field, with that spectrum's dispersion.", "check_against_measurements": {"summary": "Against measurements on dense films and bulk glasses of oxides and oxynitrides, this method's mean error, and its root-mean-square error in a change, were: density 1% low and 5% (45 cases); Young's modulus 18% low and 21% (29 cases); index 1% high and 3% (34 cases); dielectric constant κ 3% low and 37% (76 cases); Tauc gap 13% low and 23% (31 cases, and 1 with no value). Over amorphous materials of all sorts, they were 1% high and 2% for 50 bond lengths, and 1% high and 13% for 53 coordination numbers. No formation energy or thermal conductivity was compared.", "properties": {"density": {"bar": "met", "least_change_taken_as_resolved": "12%"}, "Young's modulus": {"bar": "missed, with an error in a change of 21% (23% among films), against a bar of 11% and 64% for predicting no change", "least_change_taken_as_resolved": "26%"}, "refractive index": {"bar": "missed, with an error in a change of 4.1% among films, against a bar of 3.5% and 19% for predicting no change", "least_change_taken_as_resolved": "7%"}, "dielectric constant κ": {"bar": "missed, with an error in a change of 37% (45% among films), against a bar of 15% and 90% for predicting no change", "least_change_taken_as_resolved": "57%"}, "Tauc gap": {"bar": "missed, with an error in a change of 23%, against a bar of 9% and 39% for predicting no change", "least_change_taken_as_resolved": "26%"}, "mean bond length": {"bar": "missed, with an error in a change of 2.7% among films, against a bar of 2% and 22% for predicting no change", "least_change_taken_as_resolved": "4%"}, "mean coordination number": {"bar": "missed, with an error in a change of 13% (15% among films), against a bar of 10% and 69% for predicting no change", "least_change_taken_as_resolved": "17%"}}}, "atoms_in_the_cell": {"Al": 2, "N": 16, "O": 51, "Si": 36}, "density_g_per_cm3": 2.39, "youngs_modulus_gpa": 95.267, "mean_coordination": 3.947, "mean_bond_length_angstrom": 1.663, "formation_energy_ev_per_atom": -2.423, "bulk_modulus_gpa": 60.845, "shear_modulus_gpa": 38.444, "failures": [], "structure_from_the_learned_potential": {"cubic_cell_side_angstrom": 11.364, "positions_angstrom": {"Al": [[0.95, 7.009, 4.238], [7.613, 6.078, 2.144]], "N": [[7.362, 4.656, 3.336], [3.944, 7.481, 8.616], [5.023, 5.982, 4.497], [11.343, 6.98, 0.663], [11.007, 2.063, 2.758], [1.229, 2.755, 7.234], [6.323, 1.688, 9.904], [2.42, 6.012, 3.643], [2.351, 5.199, 7.919], [1.148, 0.443, 10.751], [8.395, 0.928, 8.096], [10.929, 0.407, 6.908], [4.274, 3.497, 9.066], [2.115, 1.192, 5.474], [1.609, 3.106, 9.913], [11.29, 5.679, 3.337]], "O": [[4.875, 8.135, 10.994], [1.93, 0.094, 8.115], [8.903, 4.952, 7.944], [10.03, 10.954, 0.412], [6.663, 6.488, 0.784], [0.676, 10.698, 1.971], [4.602, 0.456, 4.477], [10.795, 1.798, 9.088], [3.653, 3.435, 6.262], [3.107, 9.849, 9.904], [5.65, 7.771, 6.532], [8.646, 10.299, 6.287], [3.109, 7.293, 6.084], [7.325, 5.499, 5.961], [4.341, 6.639, 1.864], [3.032, 1.715, 2.868], [3.53, 1.086, 9.906], [8.806, 2.3, 4.376], [6.792, 6.412, 8.476], [10.204, 7.245, 7.969], [6.716, 10.329, 3.766], [6.841, 0.725, 5.719], [11.256, 4.867, 8.805], [2.148, 8.59, 1.673], [1.336, 7.887, 7.927], [10.245, 11.287, 4.443], [6.47, 10.823, 8.06], [8.542, 2.789, 1.8], [7.735, 10.8, 10.437], [1.44, 3.718, 4.653], [5.937, 8.762, 1.863], [4.817, 8.611, 4.297], [10.953, 9.181, 6.251], [9.132, 8.636, 10.987], [6.685, 3.733, 7.916], [10.668, 2.229, 0.139], [4.198, 4.118, 2.703], [2.594, 10.52, 3.627], [3.592, 2.879, 0.442], [0.57, 9.304, 11.092], [10.054, 10.539, 9.221], [2.363, 7.431, 10.72], [9.437, 6.171, 10.216], [7.142, 7.28, 3.639], [0.729, 8.663, 3.799], [0.369, 6.731, 5.847], [4.877, 5.478, 7.252], [1.727, 3.868, 2.032], [9.184, 6.596, 1.526], [6.576, 1.78, 3.331], [10.432, 4.417, 1.173]], "Si": [[7.38, 5.161, 7.55], [11.361, 7.789, 6.967], [7.165, 0.424, 9.268], [6.186, 0.479, 4.266], [3.035, 0.632, 4.105], [1.538, 9.613, 2.816], [2.425, 11.3, 9.665], [3.157, 3.078, 1.992], [3.572, 8.298, 10.058], [6.178, 8.821, 3.44], [7.754, 2.937, 3.219], [9.221, 10.21, 10.591], [3.973, 5.687, 3.145], [1.192, 1.004, 6.978], [1.294, 8.021, 0.405], [1.348, 4.715, 3.384], [1.191, 3.996, 8.448], [0.282, 10.753, 0.417], [10.082, 1.425, 3.886], [5.366, 6.917, 7.887], [0.397, 1.953, 10.382], [6.698, 5.729, 4.5], [3.8, 4.345, 7.613], [9.756, 7.227, 0.013], [10.19, 2.853, 1.539], [4.559, 7.404, 5.362], [10.216, 10.567, 5.937], [9.984, 5.831, 8.728], [3.246, 2.651, 10.234], [5.858, 2.912, 9.013], [10.739, 5.841, 1.81], [10.023, 0.596, 8.358], [7.562, 11.332, 6.935], [2.596, 6.919, 7.629], [2.166, 2.898, 5.805], [5.412, 7.474, 0.992]]}}, "structure_relaxed_by_dft": {"cubic_cell_side_angstrom": 11.352, "positions_angstrom": {"Al": [[0.942, 6.993, 4.238], [7.603, 6.064, 2.134]], "N": [[7.349, 4.646, 3.325], [3.946, 7.477, 8.598], [5.009, 5.971, 4.496], [11.334, 6.97, 0.666], [11.008, 2.079, 2.776], [1.234, 2.755, 7.226], [6.317, 1.703, 9.934], [2.411, 6.014, 3.62], [2.355, 5.194, 7.905], [1.155, 0.443, 10.743], [8.372, 0.941, 8.103], [10.895, 0.426, 6.889], [4.277, 3.498, 9.061], [2.112, 1.19, 5.468], [1.61, 3.108, 9.906], [11.272, 5.663, 3.342]], "O": [[4.872, 8.134, 10.979], [1.903, 0.085, 8.102], [8.903, 4.951, 7.922], [10.012, 10.935, 0.415], [6.666, 6.474, 0.763], [0.67, 10.683, 1.969], [4.598, 0.443, 4.482], [10.795, 1.807, 9.078], [3.665, 3.426, 6.257], [3.1, 9.837, 9.889], [5.65, 7.77, 6.513], [8.623, 10.289, 6.303], [3.102, 7.292, 6.071], [7.317, 5.493, 5.95], [4.349, 6.635, 1.856], [3.036, 1.709, 2.872], [3.527, 1.086, 9.869], [8.791, 2.292, 4.371], [6.799, 6.418, 8.464], [10.192, 7.248, 7.975], [6.719, 10.314, 3.777], [6.829, 0.735, 5.722], [11.248, 4.869, 8.8], [2.156, 8.586, 1.664], [1.338, 7.885, 7.925], [10.218, 11.264, 4.435], [6.434, 10.838, 8.065], [8.534, 2.772, 1.791], [7.717, 10.78, 10.426], [1.462, 3.725, 4.652], [5.945, 8.757, 1.853], [4.799, 8.598, 4.27], [10.939, 9.176, 6.25], [9.121, 8.623, 10.971], [6.69, 3.73, 7.922], [10.658, 2.209, 0.149], [4.196, 4.115, 2.694], [2.589, 10.5, 3.624], [3.594, 2.849, 0.443], [0.567, 9.291, 11.073], [10.045, 10.543, 9.211], [2.361, 7.415, 10.698], [9.424, 6.153, 10.214], [7.131, 7.265, 3.63], [0.717, 8.644, 3.788], [0.371, 6.721, 5.852], [4.888, 5.471, 7.245], [1.727, 3.856, 2.025], [9.176, 6.589, 1.528], [6.564, 1.77, 3.322], [10.42, 4.408, 1.167]], "Si": [[7.377, 5.16, 7.538], [11.348, 7.786, 6.968], [7.14, 0.438, 9.279], [6.181, 0.475, 4.268], [3.033, 0.623, 4.106], [1.533, 9.598, 2.811], [2.418, 11.285, 9.646], [3.159, 3.068, 1.99], [3.57, 8.286, 10.04], [6.175, 8.811, 3.433], [7.739, 2.929, 3.208], [9.204, 10.199, 10.574], [3.968, 5.686, 3.135], [1.176, 1.006, 6.968], [1.297, 8.009, 0.4], [1.346, 4.709, 3.374], [1.192, 3.994, 8.442], [0.278, 10.742, 0.412], [10.074, 1.422, 3.887], [5.37, 6.918, 7.872], [0.403, 1.955, 10.378], [6.681, 5.713, 4.491], [3.805, 4.344, 7.605], [9.748, 7.217, 0.017], [10.183, 2.845, 1.544], [4.553, 7.402, 5.349], [10.19, 10.557, 5.934], [9.972, 5.826, 8.724], [3.245, 2.648, 10.219], [5.861, 2.91, 9.013], [10.731, 5.828, 1.813], [10.003, 0.614, 8.35], [7.54, 11.331, 6.945], [2.595, 6.912, 7.615], [2.174, 2.895, 5.801], [5.42, 7.469, 0.98]]}}, "run_times": ["melt and quench on the learned potential PET-MAD-S 1.6 (with VASP's single points, to correct its pressure), 6 runs (100 to 105 atoms): 6,913 to 9,561 s each on 4 vCPUs (AMD EPYC).", "r²SCAN+rVV10 relaxation in VASP, 6 runs (100 to 105 atoms): 264 to 548 s each on 16 vCPUs (AMD EPYC).", "r²SCAN response to a field in VASP, 4 runs (100 to 105 atoms): 899 to 1,549 s each on 16 vCPUs (AMD EPYC).", "r²SCAN+rVV10 force constants in VASP, 4 runs (100 to 105 atoms): 380 to 867 s each on 16 vCPUs (AMD EPYC, Intel Xeon).", "r²SCAN+rVV10 elastic constants in VASP, 6 runs (100 to 105 atoms): 645 to 1,072 s each on 16 vCPUs (AMD EPYC).", "HSE06 levels in VASP, 4 runs (100 to 105 atoms): 84 to 192 s each on 16 vCPUs (AMD EPYC).", "r²SCAN optical spectrum in VASP, 4 runs (100 to 105 atoms): 415 to 784 s each on 16 vCPUs (AMD EPYC).", "r²SCAN response to a field in VASP (again, by damped steps, as the Born charges had missed their sum rule), 2 runs (100 to 102 atoms): 1,937 to 1,994 s each on 16 vCPUs (AMD EPYC)."]}